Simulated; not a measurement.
{"material": "I4₁/amd YSi₂(103) on I4₁md NbP(103)", "family": "joints between two conductors", "design": {"substrate": "NbP", "film": "YSi2", "fit": 1}, "method": "One abrupt interface between two stoichiometric slabs in vacuum, at 0 K, with the film strained to the substrate. Indices are on the axes of each space group's standard setting. Each crystal was relaxed beforehand in r²SCAN+rVV10 in VASP. The learned potential PET-MAD ranked its faces and endings, and with D3 chose the arrangement, and but for magnetic metals and some other magnets set the film's thinning and inner displacements and each slab's far face, which DFT holds as they are. r²SCAN+rVV10 in our DFT code (PAW, 480 eV, dipole correction) relaxed up to 6 Å on each side of the interface, and the same atoms of each slab alone, for up to three pairs of endings. The values are those of the pair with the highest work of separation less the cost of its two cuts, which is the potential's less what the bare slabs gain in DFT.", "check_against_measurements": {"summary": "The works were compared with published values for 30 pairs. The 6 pairs of solid elements, whose values rest on estimated surface energies, were 0.27 J/m² off (root mean square), but the 24 of a metal on a carbide, nitride or boride, mostly measured as liquid drops and then raised by 28% (the median by which the solid metals' calculated surface energies exceed their liquids' measured surface tensions), were 1.3 J/m² too high on average, and their differences hardly beat predicting none (1.15 against 1.26 J/m²). The work functions of 41 faces, nearly all of elements, were 0.31 eV off, and 0.11 eV too low on average. Works between other compounds, and the distance, are unchecked. About a fifth of the library was added after this comparison: most of its magnets, ordered alloys and semimetals, every crystal of over 24 atoms, and those with Pr, Nd or a noble gas.", "properties": {"work of separation": {"bar": "missed, with an error in a change of 1.18 J/m², against a bar of 0.45 and 1.44 for predicting no change", "least_change_taken_as_resolved": "1.45 J/m²"}, "contact potential": {"bar": "missed, with an error in a change of 0.41 eV, against a bar of 0.30 and 0.82 for predicting no change", "least_change_taken_as_resolved": "0.45 eV"}}}, "warnings": ["Nothing tests how far the two crystals would react in time, or whether this interface could be grown. Other faces, endings or oxygen contents can give very different values."], "substrate": {"formula": "NbP", "space_group": "I4_1md", "lattice_lengths_A": [3.334, 3.334, 11.399], "face": "(103)", "cells_in_the_ending": 1, "outer_planes_before_relaxing": "P, NbP at 0.6 Å, Nb at 1.3 Å, P at 2.5 Å", "on_the_relaxed_bare_face": "each element's outermost atom lies at a depth of 0.0 Å for P and 0.7 Å for Nb", "bare_work_function_eV": 4.99}, "film": {"formula": "YSi2", "space_group": "I4_1/amd", "lattice_lengths_A": [3.953, 3.953, 14.593], "face": "(103)", "cells_in_the_ending": 1, "outer_planes_before_relaxing": "Si, YSi at 0.8 Å, YSi at 1.6 Å, Si at 2.3 Å", "on_the_relaxed_bare_face": "each element's outermost atom lies at a depth of 0.0 Å for Si and 0.8 Å for Y", "note": "The lattice lengths are the unstrained crystal's, and the bare levels the strained film's.", "bare_work_function_eV": 4.31}, "fit": "2 cells of YSi₂(103) on 3 of NbP(103), with [010] along [3-1-1], in 75.8 Å² and 108 atoms; the film is strained by +4.1% and −2.0% in the plane and −0.4% along its normal", "values": {"work_of_separation_J_per_m2": 1.97, "shortest_distance_across_A": 2.3, "contact_potential_eV": -0.68}, "standard_errors": {}, "definitions": {"work_of_separation_J_per_m2": "The energy to part the interface into two relaxed slabs, with the film still strained.", "shortest_distance_across_A": "The shortest distance between an atom of the substrate and one of the film.", "contact_potential_eV": "The film's work function less the substrate's, on the bare faces that join."}, "search": ["the learned potential PET-MAD, with D3's dispersion, relaxed 32 placings, and has a work of separation of 2.17 J/m² for this one", "NbP ends, before relaxing and in one cell of its face, in P, NbP at 0.6 Å, Nb at 1.3 Å, P at 2.5 Å", "YSi₂ ends, before relaxing and in one cell of its face, in Si, YSi at 0.8 Å, YSi at 1.6 Å, Si at 2.3 Å"], "other_endings": [], "bonding": "shortest distance across 2.30 Å (Si–P, the film's atom first); contacts within 1.17 times their covalent radii and 0.7 Å of both atoms' shortest: Si–P 4.0 per nm² at 2.30–2.53 Å, Si–Nb 7.9 per nm² at 2.55–3.21 Å, Y–P 9.2 per nm² at 2.72–3.29 Å", "structure": {"cell_A": [[1.667, 7.583, 0.0], [-10.003, 0.0, 0.0], [0.0, 0.0, 38.4]], "symbols": "Nb Nb P P Nb Nb P P Nb Nb P P Nb Nb P P Nb Nb P P Nb Nb P P Nb Nb P P Nb Nb P P Nb Nb P P Nb Nb P P Nb Nb P P Nb Nb P P Nb Nb P P Nb Nb P P Nb Nb P P Si Si Y Y Si Si Si Si Y Y Si Si Si Si Y Y Si Si Si Si Y Y Si Si Si Si Y Y Si Si Si Si Y Y Si Si Si Si Y Y Si Si Si Si Y Y Si Si", "substrate_atoms": 60, "positions_from_the_learned_potential_A": [[-5.0, 2.21, 7.64], [-5.0, 5.54, 8.05], [-6.67, 0.34, 7.55], [-6.67, 3.82, 8.41], [-5.0, 0.13, 9.65], [-5.0, 3.34, 10.34], [-5.0, 5.91, 10.41], [-6.67, 1.52, 10.99], [-6.67, 5.5, 12.25], [-5.0, 1.16, 12.87], [-5.0, 3.69, 12.88], [-5.01, 6.93, 13.51], [-6.68, 3.29, 14.72], [-6.69, 6.54, 15.38], [-4.99, 1.49, 15.36], [-5.0, 4.76, 15.89], [-6.64, 1.1, 17.21], [-6.66, 4.28, 17.68], [-6.52, 6.82, 17.91], [-4.98, 2.64, 18.35], [-1.67, 2.21, 7.64], [-1.67, 5.54, 8.05], [-3.33, 0.34, 7.55], [-3.33, 3.82, 8.41], [-1.67, 0.13, 9.65], [-1.67, 3.34, 10.34], [-1.67, 5.91, 10.41], [-3.34, 1.52, 10.99], [-3.33, 5.5, 12.25], [-1.67, 1.16, 12.87], [-1.67, 3.69, 12.88], [-1.66, 6.93, 13.52], [-3.32, 3.29, 14.73], [-3.33, 6.54, 15.38], [-1.67, 1.48, 15.39], [-1.64, 4.74, 15.98], [-3.33, 1.07, 17.3], [-3.32, 4.39, 17.74], [-3.37, 6.88, 17.9], [-1.67, 2.57, 18.47], [-8.33, 2.21, 7.64], [-8.33, 5.54, 8.05], [0.0, 0.34, 7.55], [0.0, 3.82, 8.41], [-8.34, 0.13, 9.65], [-8.33, 3.34, 10.34], [-8.34, 5.91, 10.41], [-0.0, 1.52, 10.99], [-0.0, 5.5, 12.25], [-8.34, 1.16, 12.87], [-8.34, 3.69, 12.88], [-8.35, 6.93, 13.51], [-0.01, 3.29, 14.75], [0.01, 6.54, 15.42], [-8.34, 1.48, 15.38], [-8.37, 4.71, 15.98], [0.02, 1.08, 17.27], [-0.01, 4.36, 17.91], [-0.02, 6.89, 18.0], [-8.32, 2.51, 18.57], [0.33, 2.4, 30.85], [-5.57, 1.62, 30.22], [-1.34, 4.73, 30.04], [-7.37, 3.93, 29.41], [-4.02, 3.28, 29.57], [-0.05, 2.49, 28.59], [-2.35, 2.95, 27.87], [-8.28, 2.16, 27.07], [-5.0, 1.51, 27.12], [-0.08, 4.48, 26.31], [-6.78, 3.82, 26.37], [-2.76, 3.06, 25.6], [-4.99, 3.47, 24.87], [-0.96, 2.65, 24.08], [-7.67, 2.04, 24.07], [-2.72, 5.02, 23.33], [0.47, 4.35, 23.35], [-5.34, 3.7, 22.54], [-7.68, 4.14, 21.9], [-3.54, 3.21, 21.08], [-0.24, 2.49, 20.87], [-6.37, 1.89, 20.53], [-2.19, 4.92, 20.06], [-8.12, 4.8, 19.69], [1.16, 6.19, 30.85], [-4.73, 5.42, 30.22], [-2.17, 0.93, 30.04], [-8.21, 0.14, 29.41], [-3.19, 7.07, 29.57], [0.78, 6.28, 28.59], [-1.52, 6.74, 27.87], [-7.45, 5.95, 27.07], [-4.17, 5.3, 27.12], [-0.91, 0.69, 26.31], [-7.61, 0.03, 26.37], [-1.92, 6.85, 25.6], [-4.16, 7.26, 24.87], [-0.09, 6.49, 24.14], [-6.84, 5.87, 24.1], [-3.58, 1.23, 23.36], [-0.28, 0.55, 23.26], [-4.59, 7.36, 22.58], [-8.48, 0.18, 21.71], [-2.78, 7.07, 21.07], [0.07, 6.35, 21.21], [-5.21, 5.66, 20.19], [-2.96, 1.11, 20.03], [-7.99, 7.41, 19.57]], "relaxed_positions_A": [[-5.0, 2.21, 7.64], [-5.0, 5.54, 8.05], [-6.67, 0.34, 7.55], [-6.67, 3.82, 8.41], [-5.0, 0.13, 9.65], [-5.0, 3.34, 10.34], [-5.0, 5.91, 10.41], [-6.67, 1.52, 10.99], [-6.67, 5.5, 12.25], [-5.0, 1.16, 12.87], [-5.0, 3.69, 12.88], [-5.01, 6.94, 13.5], [-6.67, 3.28, 14.73], [-6.69, 6.53, 15.39], [-4.98, 1.48, 15.38], [-4.99, 4.76, 15.91], [-6.64, 1.1, 17.24], [-6.67, 4.29, 17.7], [-6.49, 6.83, 17.94], [-5.0, 2.65, 18.29], [-1.67, 2.21, 7.64], [-1.67, 5.54, 8.05], [-3.33, 0.34, 7.55], [-3.33, 3.82, 8.41], [-1.67, 0.13, 9.65], [-1.67, 3.34, 10.34], [-1.67, 5.91, 10.41], [-3.34, 1.52, 10.99], [-3.33, 5.5, 12.25], [-1.67, 1.16, 12.87], [-1.67, 3.69, 12.88], [-1.65, 6.94, 13.51], [-3.32, 3.29, 14.74], [-3.32, 6.54, 15.38], [-1.68, 1.48, 15.41], [-1.65, 4.74, 16.0], [-3.33, 1.06, 17.32], [-3.32, 4.37, 17.78], [-3.4, 6.88, 17.91], [-1.64, 2.58, 18.47], [-8.33, 2.21, 7.64], [-8.33, 5.54, 8.05], [0.0, 0.34, 7.55], [0.0, 3.82, 8.41], [-8.34, 0.13, 9.65], [-8.33, 3.34, 10.34], [-8.34, 5.91, 10.41], [-0.0, 1.52, 10.99], [0.0, 5.5, 12.25], [-8.34, 1.16, 12.87], [-8.34, 3.69, 12.88], [-8.34, 6.93, 13.51], [-0.01, 3.28, 14.75], [0.01, 6.55, 15.43], [-8.33, 1.48, 15.39], [-8.37, 4.71, 15.97], [0.02, 1.08, 17.28], [0.02, 4.33, 17.9], [-0.01, 6.87, 18.03], [-8.31, 2.52, 18.59], [0.29, 2.42, 30.93], [-5.6, 1.65, 30.3], [-1.38, 4.75, 30.12], [-7.41, 3.95, 29.49], [-4.06, 3.3, 29.65], [-0.09, 2.51, 28.67], [-2.39, 2.97, 27.95], [-8.32, 2.18, 27.15], [-5.04, 1.53, 27.2], [-0.12, 4.51, 26.39], [-6.82, 3.85, 26.45], [-2.79, 3.08, 25.68], [-5.03, 3.49, 24.95], [-1.01, 2.69, 24.13], [-7.69, 2.06, 24.17], [-2.75, 5.04, 23.45], [0.47, 4.36, 23.41], [-5.35, 3.69, 22.6], [-7.67, 4.14, 21.96], [-3.52, 3.27, 21.19], [-0.2, 2.51, 20.91], [-6.31, 1.95, 20.57], [-2.22, 4.97, 20.12], [-8.13, 4.77, 19.73], [1.12, 6.22, 30.93], [-4.77, 5.44, 30.3], [-2.21, 0.96, 30.12], [-8.25, 0.16, 29.49], [-3.23, 7.1, 29.65], [0.75, 6.3, 28.67], [-1.56, 6.76, 27.95], [-7.49, 5.97, 27.15], [-4.21, 5.32, 27.2], [-0.95, 0.72, 26.39], [-7.65, 0.06, 26.45], [-1.96, 6.88, 25.68], [-4.2, 7.28, 24.95], [-0.12, 6.52, 24.21], [-6.81, 5.89, 24.16], [-3.63, 1.25, 23.48], [-0.29, 0.59, 23.31], [-4.59, 7.41, 22.65], [-8.46, 0.24, 21.76], [-2.8, 7.11, 21.12], [0.11, 6.36, 21.27], [-5.27, 5.72, 20.27], [-3.01, 1.19, 20.09], [-8.0, 7.44, 19.56]], "largest_force_eV_per_A": 0.023}, "run_times": ["structure search with the learned potential PET-MAD and D3 (108 atoms): 281 s on 16 vCPUs (AMD EPYC).", "r²SCAN+rVV10 relaxation of a slab in our DFT code, 3 runs (48 to 108 atoms): 31 to 91 s each on 16 vCPUs (AMD EPYC).", "r²SCAN+rVV10 single point of a slab in our DFT code, 3 runs (48 to 108 atoms): 29 to 100 s each on 16 vCPUs (AMD EPYC, Intel Xeon)."]}